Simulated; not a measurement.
{"formula": "C5H6MnN8", "space_group": "Fdd2", "property": "refractive index and optical absorption", "method": {"name": "r²SCAN+rVV10 by independent particles, moved to HSE06's gap, without excitons, local fields, phonons or spin–orbit coupling", "program": "dft", "known_error": "We have no test on magnets, and in our tests on 54 other crystals with direct gaps over 1.2 eV, it missed the refractive index measured below the gap by 3% on average."}, "notes": ["The onsets share the error of HSE06's gap. We have no test on such magnets, and in our tests on 44 magnetic insulators of 3d metals HSE06 missed the measured gap by 0.7 eV on average.", "Coordinates of k are in the reciprocal axes of the conventional cell.", "The remaining notes are on the crystal's structure and ground state.", "r²SCAN makes azides too stable beside N₂. So an azide can seem stable though the real one would release energy by giving off N₂.", "Without a U, the gap in r²SCAN+rVV10 of a compound with moments on an open d shell can be several times too narrow.", "r²SCAN+rVV10 can choose the wrong magnetic order, or give one to a crystal that really has none."], "caution": "Some of these results are doubtful; see the notes after them.", "values": {"refractive_index_at_long_wavelengths": 1.86, "electronic_permittivity": 3.47, "refractive_index_at_589_nm": 1.96, "refractive_index_at_589_nm_by_polarisation": {"along a": 2.18, "along b": 1.77, "along c": 1.91}, "birefringence_at_long_wavelengths": 0.374, "birefringence_at_589_nm": 0.408, "abbe_number": null, "onset_of_direct_absorption_at_1_per_μm_eV": 2.21, "onset_above_band_gap_eV": 0.03, "onset_of_direct_absorption_at_10_per_μm_eV": 4.08, "direct_absorption_at_589_nm_per_μm": 0, "efficiency_of_an_ideal_solar_cell_0.5_μm_thick_by_direct_absorption_percent": 12.7}, "structure": {"cell": {"a": 15.709, "b": 29.677, "c": 7.323}, "sites": [["Mn", "16b", 0.0201, 0.0565, -0.0001], ["C", "16b", 0.0555, 0.4343, 0.103], ["C", "16b", 0.061, 0.4321, 0.9127], ["C", "16b", 0.0814, 0.0502, 0.4002], ["C", "16b", 0.0861, 0.0492, 0.5887], ["C", "16b", 0.1056, 0.1726, 0.5748], ["N", "16b", 0.0089, 0.0598, 0.3121], ["N", "16b", 0.0168, 0.0568, 0.6903], ["N", "16b", 0.0206, 0.2298, 0.1733], ["N", "16b", 0.0382, 0.3784, 0.4784], ["N", "16b", 0.0712, 0.357, 0.364], ["N", "16b", 0.0855, 0.4904, 0.4999], ["N", "16b", 0.0911, 0.2348, 0.2106], ["N", "16b", 0.1037, 0.3351, 0.2501], ["H", "16b", 0.0685, 0.1499, 0.6609], ["H", "16b", 0.0688, 0.2037, 0.5615], ["H", "16b", 0.1121, 0.4287, 0.185], ["H", "16b", 0.1044, 0.2922, 0.9082], ["H", "16b", 0.1138, 0.1577, 0.44], ["H", "16b", 0.1129, 0.2928, 0.5689]], "relaxed_in": "r²SCAN+rVV10", "starting_structure": "a measured one from the Crystallography Open Database"}, "ground_state": {"method": "r²SCAN+rVV10", "program": "dft", "energy_above_hull_meV_per_atom": 303, "magnetic_order": "antiferromagnetic"}, "notes_on_the_results": {"notes": ["Every transition is moved up by 1.21 eV, which makes the least direct gap 2.21 eV, as in HSE06. The band gap in HSE06 is 2.19 eV, and without phonons nothing is absorbed between the two.", "The transition across r²SCAN+rVV10's least direct gap, at a point near k = (0.17, 1, 0.53), is weak: its Kane energy 2|p|²/m is 0.02 eV, as a mean over polarisations (0.02 along a, 0.04 along b and 0.00 along c). The first transition at that point whose mean Kane energy is 1 eV or more lies 3.04 eV higher.", "Some polarisation reaches 1 per μm at 2.21 eV, and at 2.30 eV all of them do, a spread of 0.09 eV. By axis, it is first reached at 2.21 eV along a, 2.21 eV along b and 2.30 eV along c. In between, the strongest absorption falls back to 1.7 per μm, at 2.29 eV.", "Up to 9 eV, the mean ε₂, smoothed by 0.1 eV, has 5 peaks, of which the lowest in energy and the most prominent are 4.5 at 5.4 eV, 3.8 at 5.9 eV, 5.7 at 6.6 eV and 3.0 at 8.5 eV.", "The mean index rises by 0.0366 from 656 to 486 nm, for an Abbe number of 26.3, which doesn't count, since the crystal absorbs at or near those wavelengths.", "Sunlight (AM1.5G) offers 10.9 mA/cm² above the band gap of 2.19 eV, of which a film 500 nm thick on a mirror, with no reflection at its front, absorbs 7.3. With only the radiative loss of a perfect absorber with that gap, a film's efficiency would be 12.7%. That is as uncertain as the absorption near the edge.", "The shift exceeds the gap that it corrects, so the strength of the absorption near the edge is uncertain. Where that absorption is strong, the index is uncertain too, even at long wavelengths. In a magnet one shift for all transitions is crude, and those within an ion's own shell, which colour many such crystals, are missing.", "The remaining notes are on the crystal's structure and ground state.", "Its volume ends 5% smaller than in the measured structure from which it began."]}, "run_times": {"this_property": ["HSE06 single point with band energies (80 atoms, 12 k-points, bands at 4 k-points, spin-polarised): 2.5 min on 32 vCPUs (AMD EPYC).", "r²SCAN+rVV10 single point with independent-particle optics (80 atoms, 48 k-points, 24-point k-mesh for the optics, 383 bands, k·p interpolation between the k-points, spin-polarised): 3.9 min on 16 vCPUs (AMD EPYC).", "r²SCAN+rVV10 single point with independent-particle optics (80 atoms, 48 k-points, 1 k-point for the optics, 117 empty bands, spin-polarised): 5.0 min on 16 vCPUs (AMD EPYC).", "Together these used 3.7 vCPU-hours."]}}